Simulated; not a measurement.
{"formula": "Ti4InN", "space_group": "Cmcm", "property": "surface energy and work function", "of": {"face": "(0 2 1)", "terminations": ["half a plane of Ti, with In at 0.31 Å beneath it as cut", "half a plane of Ti, with Ti at 1.38 Å and TiN at 1.60 Å beneath it as cut"]}, "method": {"name": "r²SCAN on a slab", "program": "dft", "known_error": "In our r²SCAN tests on four faces of Fe and Ni, work functions were 0.25 to 1.0 eV too low, and Fe's mean surface energy matched measurement; other magnets' are untested."}, "notes": ["The surface stress is rough: in our test on one face of a metal, it went from 0.8 to 1.9 N/m with the mesh and the thickness.", "The moments are sizes, for each element's outermost atoms, however deep those lie. Each is within a sphere whose radius is about 0.4 of its atom's shortest bond, so a change in that bond at the face changes the value by that alone.", "The cut leaves half of one plane on each side, and a face that ends in a whole plane can have very different values.", "The slab's two sides differ, so its energy and stress are their means, and any pair of numbers is in the order of the terminations.", "The slab is bare and stoichiometric. A learned potential (PET-OMat) chose its cut and starting positions, from which r²SCAN relaxed it, with its middle held. A reconstruction may have been missed, and no other thickness was tried."], "caution": "Some of these results are doubtful; see the notes after them.", "structure": {"cell": {"a": 4.417, "b": 14.23, "c": 5.828}, "sites": [["Ti", "4a", 0, 0, 0], ["Ti", "4c", 0, 0.395, 0.25], ["Ti", "8f", 0, 0.2013, 0.5042], ["In", "4c", 0, 0.608, 0.25], ["N", "4c", 0, 0.8997, 0.25]], "relaxed_in": "r²SCAN", "starting_structure": "a calculated one from the Alexandria database", "slab": {"atoms": 72, "thickness_A": 13.5, "surface_cell": {"a": 8.83, "b": 9.46, "gamma": 103.5}}}, "values": {"mean_surface_energy_J_per_m2": 1.84, "work_function_eV": [3.91, 3.26], "mean_tensile_surface_stress_averaged_over_directions_N_per_m": 2.2, "outer_atoms_move_out_from_slab_middle_A": [{"Ti": -0.24}, {"Ti": -0.27}], "moment_within_spheres_of_topmost_atoms_μB": [{"Ti": 1.22}, {"Ti": 0.53}], "their_moment_within_spheres_in_the_crystal_μB": [{"Ti": 0.28}, {"Ti": 0.28}]}, "ground_state": {"method": "r²SCAN", "program": "dft", "energy_above_hull_meV_per_atom": 66, "magnetic_order": "ferrimagnetic", "kind_of_order_is_decided_in_this_method": false}, "notes_on_the_results": {"notes": ["The slab was started in the crystal's magnetic order, and no other was tried, but the spins of some Ti atoms near a face turned over.", "The cut breaks 24.6 Ti–Ti (2.61 to 3.13 Å), 23.4 Ti–In (2.91 to 3.07 Å) and 3.7 Ti–N (2.03 to 2.04 Å) bonds per nm², for the two new faces together.", "Another cut of this face gives 1.82 J/m², as the mean of its two sides.", "The remaining notes are on the crystal's structure and ground state.", "DFT often gives a metal weak moments that the real one lacks, so this one's may not be real."]}, "run_times": {"this_property": ["The learned potential PET-OMat, first guess at the structure, which DFT may not use (12 atoms): 8 s on 4 vCPUs (AMD EPYC).", "The learned potential PET-OMat, screening and relaxations of candidate slabs, 4 runs: from 47 s (at most 127 atoms, 1 face) to 3.4 min (at most 96 atoms, 13 faces) on 16 vCPUs, summing to 7.4 min.", "r²SCAN relaxation in a fixed cell (60 atoms, 21 k-points, spin-polarised, cell with vacuum, 5 steps): 8 s on one H100 GPU.", "r²SCAN single point, 3 runs (spin-polarised): from 71 s (12 atoms, 1,170 k-points) to 2.7 min (60 atoms, 40 k-points, cell with vacuum) on 16 vCPUs, summing to 5.8 min.", "r²SCAN relaxation in a fixed cell, 4 runs (spin-polarised, cell with vacuum): from 64 s (24 atoms, 63 k-points, 6 steps) to 22 min (72 atoms, 20 k-points, 10 steps) on 16 vCPUs (AMD EPYC), summing to 33 min.", "r²SCAN single point, 6 runs (spin-polarised): from 56 s (24 atoms, 130 k-points, cell with vacuum) to 24 min (72 atoms, 42 k-points, cell with vacuum) on 16 vCPUs (AMD EPYC), summing to 36 min.", "Together these used 22 vCPU-hours and 8 s of an H100.", "These runs were for 5 cuts of its faces together."]}}